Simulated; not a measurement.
{"formula": "Ce4NS3Cl3", "space_group": "Cmc2_1", "property": "a calculation that gave no result", "of": {"calculation": "harmonic phonons", "settings": {"functional": "r2SCAN", "listed": true}}, "method": {"name": "harmonic phonons, for the crystal as relaxed in r²SCAN", "program": "dft"}, "notes": ["The remaining notes are on the crystal's structure and ground state.", "r²SCAN leaves the 4f electron of trivalent Ce at the Fermi level, which can make an insulator a metal. A partly filled 4f shell has several states in r²SCAN, and a calculation can end in one that is up to 0.1 eV per atom above the lowest.", "r²SCAN can choose the wrong magnetic order, or give one to a crystal that really has none."], "caution": "The crystal's structure or ground state is in some doubt; see the notes after the results.", "structure": {"cell": {"a": 9.366, "b": 16.211, "c": 6.947}, "sites": [["Ce", "4a", 0, 0.1597, 0], ["Ce", "4a", 0, 0.2983, 0.4571], ["Ce", "8b", 0.1993, 0.1021, 0.4578], ["N", "4a", 0, 0.1668, 0.3437], ["S", "4a", 0, 0.0285, 0.7285], ["S", "8b", 0.2004, 0.2333, 0.7422], ["Cl", "4a", 0, 0.3721, 0.0707], ["Cl", "8b", 0.1966, 0.4344, 0.5655]], "relaxed_in": "r²SCAN", "starting_structure": "a calculated one from the Materials Project"}, "ground_state": {"method": "r²SCAN", "program": "dft", "energy_above_hull_meV_per_atom": 0, "magnetic_order": "ferrimagnetic"}, "notes_on_the_results": {"notes": ["The spectrum isn't settled, since with the k-points and the smearing of the runs for the forces, and no atom moved, a moment ended 1.9 μB from its value in the relaxed crystal.", "The remaining notes are on the crystal's structure and ground state.", "The crystal's relaxation began in space group P6_3mc with 22 atoms in the primitive cell, and didn't keep that symmetry.", "Beside the open 4f shell of trivalent Ce, the gap in r²SCAN usually opens at the 4f levels, and one of this size was typically a third of HSE06's in our tests."]}, "run_times": {"this_calculation": ["r²SCAN single point, with its SCF unconverged, 2 runs (22 atoms, 192 k-points, spin-polarised): 34 to 50 min each on 16 vCPUs (AMD EPYC).", "r²SCAN single point (22 atoms, 192 k-points, spin-polarised): 2.3 h on 32 vCPUs (Intel Xeon).", "Together these used 95 vCPU-hours."]}}